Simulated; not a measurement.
{"formula": "NiRhS4", "space_group": "P2_1/c", "property": "magnetocrystalline anisotropy and orbital moments", "method": {"name": "r²SCAN with spin–orbit coupling, in the projected form, by second variation, summed by tetrahedra, without the spins' canting", "program": "dft", "known_error": "On 20 ferromagnetic metals in our tests, given their measured structures and orders, it had the measured easy direction for 16 and the anisotropy constant within a factor of two for 10, but another order can reverse its sign. r²SCAN has no unique form for spins that can tilt. On 60 random magnets with small cells, in the DFT code but with smearing, older PAW data and coarser k-meshes, the spin–orbit part in its multicollinear form, which we trust less, differed from the projected form's by a median of 21%, and had the other sign for 6."}, "notes": ["In the calculated order, spins are opposed in all of the Ni–Ni pairs at 4.02 Å and in none at 5.68 Å. The real crystal's pattern can be another.", "The anisotropy is for 0 K, and includes the dipolar energy. We haven't tested the orbital moments against measurements.", "The remaining notes are on the crystal's structure and ground state.", "Without a U, r²SCAN can turn an insulating sulfide or selenide with moments into a metal, as r²SCAN did GaV₄S₈ in our tests, though most such metals had no gap in HSE06 either.", "r²SCAN can give a metal moments that are too large, or that the real one lacks, and can choose the wrong order."], "structure": {"cell": {"a": 5.731, "b": 5.677, "c": 5.699, "beta": 90.81}, "sites": [["Ni", "2a", 0, 0, 0], ["Rh", "2d", 0.5, 0, 0.5], ["S", "4e", 0.1047, 0.1063, 0.3948], ["S", "4e", 0.3936, 0.6075, 0.3911]], "relaxed_in": "r²SCAN", "starting_structure": "a calculated one from the Alexandria database"}, "values": {"anisotropy_constant_MJ_per_m3": 0.18, "anisotropy_energy_meV_per_magnetic_atom": 0.1, "easy_axis": "b", "hard_axis": "[1 0 0.22]", "direction_is_clear_of_the_k_point_error": true, "orbital_moments_μB": {"spins along b": {"Ni": 0.06, "Rh": 0.014}, "spins along [−0.20 0 1]": {"Ni": 0.057, "Rh": 0.001}}}, "ground_state": {"method": "r²SCAN", "program": "dft", "energy_above_hull_meV_per_atom": 48, "magnetic_order": "antiferromagnetic"}, "notes_on_the_results": {"notes": ["Spin–orbit coupling is added to the collinear state by second variation. In r²SCAN the spin moments within atomic spheres are Ni ±1.09, Rh ±0.12 μB.", "The easiest direction is b. Spins along [−0.20 0 1] cost 0.103 meV per magnetic atom more, and along [1 0 0.22], the hardest, 0.151. The barrier between the first two is K = 0.179 MJ/m³, to within about 0.012 from the k-points and how they are summed.", "In meV per magnetic atom, the energy along [−0.20 0 1] less that along b is made of +0.094 from spin–orbit coupling in second variation with smearing, +0.008 from removing the smearing and +0.001 from the dipolar fields between the atoms (without a sample's shape). Half the change in each element's spin–orbit energy is Ni +0.011, Rh +0.089, S −0.006. That splits what two elements cause together equally between them, and would add up to the first part if second order were exact.", "Orbital moments are means over a site's atoms, projected on orthogonalised (Löwdin) atomic orbitals, in second variation, and positive where parallel to the atom's spin.", "The dipolar part is summed over the spin density of the run without spin–orbit coupling. It leaves out each atom's field on itself, taking an atom to be all the points that lie nearest to it.", "In its projected form, r²SCAN sees the spin density only along the direction that is being tested, so a tilt of the spins away from that direction has no exchange field. Symmetry lets the spins cant when they lie along some of these directions. The projected form leaves out the energy of that canting, which can exceed the whole anisotropy, and reverse its sign.", "The finest k-mesh has 1,792 points. The directions' energies are summed on it by tetrahedra, which have no smearing but converge more slowly with the k-mesh. The density, the spin and orbital moments and the elements' shares have a Gaussian smearing of 0.1 eV. The PAW data and the cutoff, of 528 eV, are the defaults of the DFT code."]}, "run_times": {"this_property": ["r²SCAN single point (12 atoms, 224 k-points, spin-polarised): 51 s on 8 vCPUs (Intel Xeon).", "NumPy and SciPy, dipolar sum over the spin density: 9 s on 8 vCPUs (Intel Xeon).", "r²SCAN single point with force-theorem magnetic anisotropy, continued from the converged state (12 atoms, 224 k-points, 1,792-point k-mesh for the non-self-consistent bands, spin-polarised): 6.8 min on 8 vCPUs (Intel Xeon).", "Together these used 62 vCPU-minutes."]}}